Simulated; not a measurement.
{"formula": "SrMg3SiN4", "space_group": "I4_1/a", "property": "the gap in a hybrid whose share of exact exchange follows the crystal's screening", "method": {"name": "a dielectric-dependent hybrid, starting from the crystal as relaxed in r²SCAN", "program": "dft", "run_in": "DD-r²SCANH with spin–orbit coupling", "in_general": "DD-r²SCANH is r²SCAN with a share 1/ε∞ of exact exchange at every range. Elements beyond Ni bring spin–orbit coupling, except beside some lanthanides. Zero-point motion, narrowing wide gaps by up to 1 eV, is omitted. Allowing for both, over 39 solids (Riemelmoser et al., 2026, Nat. Commun. 17, 8323) its mean error was 0.1 eV for gaps under 4.5 eV and 0.4 above. HSE06 rivals it only below 2 eV. The DFT code gives the permittivity and the levels, and our own scripts find the band edges among them.", "caveats": ["This hybrid has no fitted number, but its authors chose r²SCAN as its base by agreement with measured band gaps, and this crystal may have been among those compared."]}, "notes": ["The DFT code calculated the crystal as relaxed in r²SCAN, with no atom moved, in the dielectric-dependent hybrid DD-r²SCANH, which here is r²SCAN with 21.5% exact exchange at every range."], "values": {"band_gap_by_DD-r²SCANH_in_eV": 4.6, "excess_of_the_least_direct_gap_over_the_band_gap_by_DD-r²SCANH_in_eV": 0.35, "electronic_permittivity_by_r²SCAN": 4.66}, "structure": {"origin_choice": 2, "cell": {"a": 11.519, "c": 13.543}, "sites": [["Sr", "16f", 0.2393, 0.0113, 0.3248], ["Mg", "16f", 0.0032, 0.3898, 0.8204], ["Mg", "16f", 0.0213, 0.4104, 0.5604], ["Mg", "16f", 0.0264, 0.4044, 0.0621], ["Si", "16f", 0.0358, 0.427, 0.3064], ["N", "16f", 0.0436, 0.096, 0.4171], ["N", "16f", 0.0531, 0.0767, 0.2001], ["N", "16f", 0.0804, 0.0749, 0.6856], ["N", "16f", 0.0934, 0.086, 0.9485]], "relaxed_in": "r²SCAN", "starting_structure": "a measured one from the Crystallography Open Database"}, "notes_on_the_results": {"notes": ["That share is the inverse of the electronic permittivity, which by perturbation theory in r²SCAN is 4.66, the mean of the principal values 4.49, 4.75 and 4.75.", "Band gap in DD-r²SCANH, with spin–orbit coupling: 4.60 eV, indirect, from a point near k = (0, 0, 0.92) to Γ. The least direct gap is 4.95 eV, at a point near k = (0, 0, 0.17). Without the coupling the band gap is the same. The change that the coupling makes was found on a coarser k-mesh. Here k is in the reciprocal axes of the conventional cell."]}, "run_times": {"this_calculation": ["r²SCAN DFPT permittivity and Born charges with their ground state (72 atoms, 16 k-points, further k-points of its own for the field's response): 1.7 min on 16 vCPUs (AMD EPYC).", "r²SCAN-based global hybrid single point with band energies, 2 runs (72 atoms): 2.6 min (4 k-points, bands at 4 k-points) and 2.9 min (2×2×2 k-mesh, bands at 3 k-points) on 32 vCPUs (AMD EPYC).", "r²SCAN+SOC single point with band energies (72 atoms, 2×2×2 k-mesh, with a search for the band edges over many further k-points): 54 s on 16 vCPUs (AMD EPYC).", "r²SCAN-based global hybrid+SOC single point with band energies (72 atoms, 4 k-points, bands at 3 k-points): 22 min on 32 vCPUs (AMD EPYC).", "Together these used 15 vCPU-hours."]}}